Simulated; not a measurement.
{"formula": "Sr3ZnTa2O9", "space_group": "P-3m1", "property": "Seebeck coefficient against doping and temperature", "of": {"carriers": "holes"}, "method": {"name": "Boltzmann equation at a constant relaxation time, on HSE06's bands with spin–orbit coupling", "program": "The DFT code and BoltzTraP2 26.3.1", "known_error": "In our only tests with gaps over 1 eV in r²SCAN, on three oxides and TiCoSb, whose gaps reach 2.2 eV, it fell short of all 14 measured coefficients, typically by a third. Our tests had bands that were fitted to HSE06's levels at fewer k-points."}, "notes": ["Each mass is that of one parabolic band with as many holes and the same conductivity or Seebeck coefficient.", "The values without an axis are for grains of all orientations side by side.", "While one sign of carrier conducts, the coefficient depends on how the relaxation time changes with energy, and not on its length. The second set of values has scattering in proportion to the density of states, which in doped crystals missed measurements by more, nearly always falling short, and sometimes had the wrong sign.", "Doping only moves the Fermi level in the static crystal's bands, which is crude at 10²¹ per cm³. Phonon drag and polarons are left out, and whether the crystal can be so doped or so heated isn't calculated.", "The remaining notes are on the crystal's structure and ground state.", "In a wide-gap oxide of Ti, V, Nb, Ta, Mo or W, the gap in r²SCAN is typically 0 to 15% below the measured edge of absorption, by our tests.", "With spin–orbit coupling a gap in r²SCAN is usually too narrow, so it needn't be nearer the real one than the gap without."], "caution": "Some of these results are doubtful; see the notes after them.", "structure": {"cell": {"a": 5.667, "c": 6.979}, "sites": [["Sr", "1a", 0, 0, 0], ["Sr", "2d", "1/3", "2/3", 0.3399], ["Zn", "1b", 0, 0, 0.5], ["Ta", "2d", "1/3", "2/3", 0.8228], ["O", "3e", 0.5, 0, 0], ["O", "6i", 0.1699, 0.8301, 0.6738]], "relaxed_in": "r²SCAN", "starting_structure": "a calculated one from the Materials Project"}, "values": {"net_doping_per_cm3": [1e+18, 1e+19, 1e+20, 1e+21], "seebeck_coefficient_microvolt_per_K": {"300 K": [748, 550, 356, 184], "600 K": [843, 644, 446, 252], "900 K": [875, 677, 478, 280]}, "seebeck_coefficient_with_scattering_by_density_of_states_microvolt_per_K": {"300 K": [588, 392, 215, 107], "600 K": [759, 561, 366, 194], "900 K": [828, 630, 432, 243]}, "seebeck_coefficient_by_axis_microvolt_per_K": {"a": {"300 K": [746, 548, 355, 183], "600 K": [842, 644, 446, 251], "900 K": [875, 677, 478, 280]}, "c": {"300 K": [752, 554, 360, 186], "600 K": [845, 646, 448, 253], "900 K": [875, 677, 479, 280]}}, "conductivity_over_relaxation_time_1e18_per_ohm_m_s": {"300 K": [0.017, 0.17, 1.7, 16], "600 K": [0.015, 0.15, 1.5, 15], "900 K": [0.014, 0.14, 1.4, 14]}, "conductivity_over_relaxation_time_by_axis_1e18_per_ohm_m_s": {"a": {"300 K": [0.017, 0.17, 1.7, 17], "600 K": [0.016, 0.16, 1.6, 16], "900 K": [0.014, 0.14, 1.4, 14]}, "c": {"300 K": [0.016, 0.16, 1.6, 15], "600 K": [0.015, 0.15, 1.5, 15], "900 K": [0.013, 0.13, 1.3, 13]}}, "fermi_level_below_the_valence_band_top_eV": {"300 K": [-0.13, -0.07, -0.01, 0.06], "600 K": [-0.35, -0.23, -0.11, 0.02], "900 K": [-0.59, -0.41, -0.23, -0.05]}, "conductivity_mass_in_electron_masses": {"300 K": [1.7, 1.7, 1.7, 1.7], "600 K": [1.8, 1.8, 1.8, 1.8], "900 K": [2.0, 2.0, 2.0, 2.1]}, "seebeck_mass_in_electron_masses": {"300 K": [7.2, 7.2, 7.4, 8.3], "600 K": [7.5, 7.5, 7.5, 7.4], "900 K": [6.4, 6.4, 6.4, 6.2]}, "highest_power_factor_over_relaxation_time_1e10_W_per_m_K2_s": {"300 K": 55, "600 K": 97, "900 K": 110}, "doping_at_that_power_factor_per_cm3": {"300 K": 1e+21, "600 K": 1e+21, "900 K": 1e+21}, "seebeck_coefficient_at_that_power_factor_microvolt_per_K": {"300 K": 184, "600 K": 252, "900 K": 280}, "gap_of_these_bands_eV": 4.91}, "ground_state": {"method": "r²SCAN", "program": "dft", "energy_above_hull_meV_per_atom": 0, "magnetic_order": "none"}, "notes_on_the_results": {"notes": ["HSE06's levels were calculated at every k-point. A rough fit to them, from r²SCAN's bands, served only to choose the first of those k-points.", "The bands have a gap of 4.91 eV, against a gap of 3.73 eV in r²SCAN with spin–orbit coupling.", "Within 0.3 eV of their top, the valence bands have maxima at A (one valley), at A (one valley, shared by 3 bands, 0.02 eV lower), at a point near k = (0.32, 0, 0.17) (6 valleys, 0.08 eV lower), at H (2 valleys, 0.13 eV lower) and further off at other points. Here k is in the reciprocal axes of the conventional cell. Valleys with a barrier of under 15 meV between them count as one. Where two bands cross, the interpolation can make the crossing look like a valley.", "The sums count the calculated bands' states within 1.2 eV of the band edges, with BoltzTraP2's limit on the Fermi function's argument (fd._FD_XMAX) set to 60. For the second set, our script finds the mean squared velocity at each energy in bins of 0.005 meV, on up to eight randomly shifted k-meshes.", "BoltzTraP2 interpolated the bands from 138 k-points that symmetry leaves distinct, and misses further points near the edges by about 5 meV. As a check, the sums were repeated with those further points in the interpolation, with other random shifts. That changes the given tables of Seebeck coefficients and conductivities by 3% or less, with a coefficient's size taken as at least 86 μV/K and at most 500.", "The highest power factor is sought among the dopings of 10¹⁷ to 10²¹ per cm³ that give the coefficient the carriers' own sign, and leave the Fermi level within 0.5 eV of the gap. At 300, 600 and 900 K it is still rising at one of those limits."]}, "run_times": {"this_property": ["r²SCAN+SOC single point with band energies, 6 runs (15 atoms, 4×4×4 k-mesh): from 8 s (bands at 6 k-points) to 37 s (bands at 76 k-points) on 16 vCPUs (AMD EPYC), summing to 99 s.", "Gaussian-process model of a hybrid's correction to the bands, 5 runs: 1 to 2 s each on 4 vCPUs (AMD EPYC), summing to 9 s.", "HSE06+SOC single point with band energies, 6 runs (15 atoms, 18 k-points, light settings): from 73 s (bands at 13 k-points) to 37 min (bands at 161 k-points) on 16 vCPUs, summing to 47 min.", "BoltzTraP2, band interpolation and Boltzmann transport, 2 runs (15 atoms, 13 bands): 31 s (174 irreducible k-points) and 32 s (138 irreducible k-points) on 4 vCPUs (AMD EPYC).", "BoltzTraP2, band interpolation and search for valleys (15 atoms, 13 bands, 138 irreducible k-points): 3 s on 4 vCPUs (AMD EPYC).", "Together these used 13 vCPU-hours."]}}